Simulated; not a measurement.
{"material": "amorphous Mg₀.₆P₀.₄O₁.₆ on GaN", "family": "amorphous insulators on GaN and silicon carbide", "design": {"channel": "GaN", "host": "Mg", "guest": "P", "share": 0.4, "nitrogen": 0}, "what": "one periodic stack of amorphous Mg₀.₆P₀.₄O₁.₆ and GaN(0001), with two interfaces", "formula": "Ga120Mg30H18N120O89P20", "method": "Quenched from the melt with the learned potential PET-MAD, and partly relaxed in r²SCAN with the channel's inner planes held. The barriers use this stack's line-up, HSE06 edges for the channel, and dielectric-dependent PBE0 edges for the vibrating glass. The channel is two mirrored halves, whose backs are capped with hydrogen and face each other across a gap.", "check_against_measurements": {"summary": "Barriers for holes were compared with 18 photoemission values from three groups, mostly of simple oxides on GaN. A change of insulator within one group's values was 0.63 eV off, against 1.03 eV for predicting no change, but among the metal oxides alone it was hardly better than predicting no change. Barriers for electrons failed the same check (1.6 eV off, no better than no change), and oxynitrides, the interface's own dipole and the other properties are unchecked.", "properties": {"barrier for holes": {"bar": "missed, with an error in a change of 0.63 eV, where 0.5 was allowed and predicting no change gives 1.03", "least_change_taken_as_resolved": "0.65 eV"}}, "failed": {"barrier for electrons": "an error in a change of 1.63 eV, against a bar of 0.50 and 1.60 for predicting no change"}}, "known_limit": "Against 12 measured cases on GaN and SiC, ten of this method's conduction edges were within about 0.8 eV, as often high as low. MgO's was about 3 eV too low, and that of an oxide of Al and Ti 1.5 eV too high. So a change in the barrier for electrons between insulators was no better than predicting none.", "caveats": ["By our own rule, a cell is partly crystallised if its cations' strongest Bragg peak is over half a perfect crystal's. Glassy ones have 0.15 to 0.4 of it, and some lie between.", "The hybrid's gaps of these glasses can miss those of real films by about 2 eV either way. Silica's is 9.9 eV against a measured 8.9 (Afanas'ev and Stesmans, 2000), and MgO's barriers on GaN are 2.3 eV for holes and 0.1 for electrons, against a measured 1.2 and 2.8 (Supardan and colleagues, 2019)."], "why_null": "On GaN, this method put the conduction edge about 3 eV too low for MgO, and 1.5 eV too high for an oxide of Al and Ti, so it gives no barrier for electrons for insulators like those.", "against_photoemission": "This very pair wasn't compared. In the check's MgO on GaN, the insulator's conduction edge over the channel's valence edge is 2.91 eV below one group's measured value, and the barrier for holes is 1.12 eV above one group's measured value. This design may miss by another amount.", "quench_ps": 14.1, "partly_crystallised": false, "strongest_bragg_peak_of_the_cations": 0.153, "barriers_ev": {"electrons": null, "holes": 1.409}, "r2scan_gap_at_one_k_point_ev": 1.401, "largest_force_left_ev_angstrom": 0.051, "structure_from_learned_potential": {"lattice_angstrom": [[9.567, 5.524, 0.0], [-9.567, 5.524, 0.0], [0.0, 0.0, 48.238]], "sites_fractional": [["Ga", 0.9956, 0.4962, 0.5809], ["Ga", 0.163, 0.8307, 0.5797], ["Ga", 0.0003, 0.9961, 0.5812], ["Ga", 0.1642, 0.3347, 0.5789], ["Ga", 0.3346, 0.6686, 0.5797], ["Ga", 0.3276, 0.1614, 0.5827], ["Ga", 0.4946, 0.4971, 0.5823], ["Ga", 0.6628, 0.8297, 0.5788], ["Ga", 0.4997, 0.9984, 0.5783], ["Ga", 0.6624, 0.3329, 0.5836], ["Ga", 0.8273, 0.6646, 0.5839], ["Ga", 0.8368, 0.1688, 0.5809], ["N", 0.1645, 0.6639, 0.5688], ["N", 0.3324, 0.9987, 0.5679], ["N", 0.1638, 0.1657, 0.5688], ["N", 0.3309, 0.5009, 0.5677], ["N", 0.4992, 0.833, 0.5661], ["N", 0.4933, 0.3277, 0.5689], ["N", 0.6616, 0.6631, 0.5679], ["N", 0.8338, 0.9987, 0.5693], ["N", 0.6683, 0.1679, 0.5691], ["N", 0.8298, 0.4992, 0.5694], ["N", 0.9943, 0.8283, 0.5678], ["N", 0.9983, 0.3331, 0.5664], ["Ga", 0.1662, 0.6659, 0.5276], ["Ga", 0.3331, 0.0005, 0.5274], ["Ga", 0.1668, 0.1663, 0.5277], ["Ga", 0.3341, 0.5004, 0.5274], ["Ga", 0.5, 0.8331, 0.5263], ["Ga", 0.4991, 0.3324, 0.5284], ["Ga", 0.6663, 0.6654, 0.5278], ["Ga", 0.834, 0.0002, 0.5278], ["Ga", 0.6677, 0.1683, 0.5279], ["Ga", 0.8324, 0.5002, 0.5285], ["Ga", 0.9981, 0.8318, 0.5277], ["Ga", 0.9998, 0.3336, 0.5267], ["N", 0.0, 0.5, 0.5145], ["N", 0.1667, 0.8333, 0.5145], ["N", 0.0, 0.0, 0.5145], ["N", 0.1667, 0.3333, 0.5145], ["N", 0.3333, 0.6667, 0.5145], ["N", 0.3333, 0.1667, 0.5145], ["N", 0.5, 0.5, 0.5145], ["N", 0.6667, 0.8333, 0.5145], ["N", 0.5, 0.0, 0.5145], ["N", 0.6667, 0.3333, 0.5145], ["N", 0.8333, 0.6667, 0.5145], ["N", 0.8333, 0.1667, 0.5145], ["Ga", 0.0, 0.5, 0.474], ["Ga", 0.1667, 0.8333, 0.474], ["Ga", 0.0, 0.0, 0.474], ["Ga", 0.1667, 0.3333, 0.474], ["Ga", 0.3333, 0.6667, 0.474], ["Ga", 0.3333, 0.1667, 0.474], ["Ga", 0.5, 0.5, 0.474], ["Ga", 0.6667, 0.8333, 0.474], ["Ga", 0.5, 0.0, 0.474], ["Ga", 0.6667, 0.3333, 0.474], ["Ga", 0.8333, 0.6667, 0.474], ["Ga", 0.8333, 0.1667, 0.474], ["N", 0.1667, 0.6667, 0.4607], ["N", 0.3333, 1.0, 0.4607], ["N", 0.1667, 0.1667, 0.4607], ["N", 0.3333, 0.5, 0.4607], ["N", 0.5, 0.8333, 0.4607], ["N", 0.5, 0.3333, 0.4607], ["N", 0.6667, 0.6667, 0.4607], ["N", 0.8333, 1.0, 0.4607], ["N", 0.6667, 0.1667, 0.4607], ["N", 0.8333, 0.5, 0.4607], ["N", 0.0, 0.8333, 0.4607], ["N", 1.0, 0.3333, 0.4607], ["Ga", 0.1667, 0.6667, 0.4201], ["Ga", 0.3333, 1.0, 0.4201], ["Ga", 0.1667, 0.1667, 0.4201], ["Ga", 0.3333, 0.5, 0.4201], ["Ga", 0.5, 0.8333, 0.4201], ["Ga", 0.5, 0.3333, 0.4201], ["Ga", 0.6667, 0.6667, 0.4201], ["Ga", 0.8333, 1.0, 0.4201], ["Ga", 0.6667, 0.1667, 0.4201], ["Ga", 0.8333, 0.5, 0.4201], ["Ga", 0.0, 0.8333, 0.4201], ["Ga", 1.0, 0.3333, 0.4201], ["N", 0.0, 0.5, 0.4069], ["N", 0.1667, 0.8333, 0.4069], ["N", 0.0, 0.0, 0.4069], ["N", 0.1667, 0.3333, 0.4069], ["N", 0.3333, 0.6667, 0.4069], ["N", 0.3333, 0.1667, 0.4069], ["N", 0.5, 0.5, 0.4069], ["N", 0.6667, 0.8333, 0.4069], ["N", 0.5, 0.0, 0.4069], ["N", 0.6667, 0.3333, 0.4069], ["N", 0.8333, 0.6667, 0.4069], ["N", 0.8333, 0.1667, 0.4069], ["Ga", 0.0, 0.5, 0.3663], ["Ga", 0.1667, 0.8333, 0.3663], ["Ga", 0.0, 0.0, 0.3663], ["Ga", 0.1667, 0.3333, 0.3663], ["Ga", 0.3333, 0.6667, 0.3663], ["Ga", 0.3333, 0.1667, 0.3663], ["Ga", 0.5, 0.5, 0.3663], ["Ga", 0.6667, 0.8333, 0.3663], ["Ga", 0.5, 0.0, 0.3663], ["Ga", 0.6667, 0.3333, 0.3663], ["Ga", 0.8333, 0.6667, 0.3663], ["Ga", 0.8333, 0.1667, 0.3663], ["N", 0.1667, 0.6667, 0.353], ["N", 0.3333, 1.0, 0.353], ["N", 0.1667, 0.1667, 0.353], ["N", 0.3333, 0.5, 0.353], ["N", 0.5, 0.8333, 0.353], ["N", 0.5, 0.3333, 0.353], ["N", 0.6667, 0.6667, 0.353], ["N", 0.8333, 1.0, 0.353], ["N", 0.6667, 0.1667, 0.353], ["N", 0.8333, 0.5, 0.353], ["N", 0.0, 0.8333, 0.353], ["N", 1.0, 0.3333, 0.353], ["H", 0.3333, 1.0, 0.3319], ["H", 0.1667, 0.1667, 0.3319], ["H", 0.3333, 0.5, 0.3319], ["H", 0.5, 0.8333, 0.3319], ["H", 0.6667, 0.6667, 0.3319], ["H", 0.6667, 0.1667, 0.3319], ["H", 0.8333, 0.5, 0.3319], ["H", 0.0, 0.8333, 0.3319], ["H", 1.0, 0.3333, 0.3319], ["Ga", 0.9905, 0.4881, 0.0], ["Ga", 0.1674, 0.8277, 0.9987], ["Ga", 0.0054, 0.0045, 0.0018], ["Ga", 0.1668, 0.3416, 0.9983], ["Ga", 0.3344, 0.6651, 0.9979], ["Ga", 0.3382, 0.1668, 0.0013], ["Ga", 0.4998, 0.4956, 0.9963], ["Ga", 0.6699, 0.8366, 0.9997], ["Ga", 0.4987, 0.0017, 0.0012], ["Ga", 0.6947, 0.3387, 0.9976], ["Ga", 0.8345, 0.6714, 0.0077], ["Ga", 0.8375, 0.166, 0.0015], ["N", 0.1621, 0.658, 0.0121], ["N", 0.3305, 0.9961, 0.0143], ["N", 0.1721, 0.1732, 0.0122], ["N", 0.3391, 0.501, 0.0127], ["N", 0.5032, 0.8359, 0.0124], ["N", 0.5139, 0.3339, 0.0105], ["N", 0.664, 0.6666, 0.0122], ["N", 0.8364, 0.9985, 0.0145], ["N", 0.6694, 0.1649, 0.0129], ["N", 0.836, 0.5083, 0.0156], ["N", 0.0043, 0.8369, 0.0134], ["N", 0.9997, 0.3294, 0.0151], ["Ga", 0.1662, 0.665, 0.0529], ["Ga", 0.3328, 0.9993, 0.0542], ["Ga", 0.168, 0.1692, 0.0535], ["Ga", 0.3339, 0.5002, 0.0528], ["Ga", 0.4998, 0.8332, 0.0533], ["Ga", 0.5031, 0.3346, 0.0524], ["Ga", 0.6635, 0.6661, 0.054], ["Ga", 0.8334, 0.9998, 0.0544], ["Ga", 0.667, 0.1668, 0.0538], ["Ga", 0.8336, 0.499, 0.0554], ["Ga", 0.0029, 0.8354, 0.0547], ["Ga", 0.0008, 0.333, 0.0544], ["N", 0.0, 0.5, 0.0671], ["N", 0.1667, 0.8333, 0.0671], ["N", 0.0, 0.0, 0.0671], ["N", 0.1667, 0.3333, 0.0671], ["N", 0.3333, 0.6667, 0.0671], ["N", 0.3333, 0.1667, 0.0671], ["N", 0.5, 0.5, 0.0671], ["N", 0.6667, 0.8333, 0.0671], ["N", 0.5, 0.0, 0.0671], ["N", 0.6667, 0.3333, 0.0671], ["N", 0.8333, 0.6667, 0.0671], ["N", 0.8333, 0.1667, 0.0671], ["Ga", 0.0, 0.5, 0.1077], ["Ga", 0.1667, 0.8333, 0.1077], ["Ga", 0.0, 0.0, 0.1077], ["Ga", 0.1667, 0.3333, 0.1077], ["Ga", 0.3333, 0.6667, 0.1077], ["Ga", 0.3333, 0.1667, 0.1077], ["Ga", 0.5, 0.5, 0.1077], ["Ga", 0.6667, 0.8333, 0.1077], ["Ga", 0.5, 0.0, 0.1077], ["Ga", 0.6667, 0.3333, 0.1077], ["Ga", 0.8333, 0.6667, 0.1077], ["Ga", 0.8333, 0.1667, 0.1077], ["N", 0.1667, 0.6667, 0.121], ["N", 0.3333, 1.0, 0.121], ["N", 0.1667, 0.1667, 0.121], ["N", 0.3333, 0.5, 0.121], ["N", 0.5, 0.8333, 0.121], ["N", 0.5, 0.3333, 0.121], ["N", 0.6667, 0.6667, 0.121], ["N", 0.8333, 1.0, 0.121], ["N", 0.6667, 0.1667, 0.121], ["N", 0.8333, 0.5, 0.121], ["N", 0.0, 0.8333, 0.121], ["N", 1.0, 0.3333, 0.121], ["Ga", 0.1667, 0.6667, 0.1615], ["Ga", 0.3333, 1.0, 0.1615], ["Ga", 0.1667, 0.1667, 0.1615], ["Ga", 0.3333, 0.5, 0.1615], ["Ga", 0.5, 0.8333, 0.1615], ["Ga", 0.5, 0.3333, 0.1615], ["Ga", 0.6667, 0.6667, 0.1615], ["Ga", 0.8333, 1.0, 0.1615], ["Ga", 0.6667, 0.1667, 0.1615], ["Ga", 0.8333, 0.5, 0.1615], ["Ga", 0.0, 0.8333, 0.1615], ["Ga", 1.0, 0.3333, 0.1615], ["N", 0.0, 0.5, 0.1748], ["N", 0.1667, 0.8333, 0.1748], ["N", 0.0, 0.0, 0.1748], ["N", 0.1667, 0.3333, 0.1748], ["N", 0.3333, 0.6667, 0.1748], ["N", 0.3333, 0.1667, 0.1748], ["N", 0.5, 0.5, 0.1748], ["N", 0.6667, 0.8333, 0.1748], ["N", 0.5, 0.0, 0.1748], ["N", 0.6667, 0.3333, 0.1748], ["N", 0.8333, 0.6667, 0.1748], ["N", 0.8333, 0.1667, 0.1748], ["Ga", 0.0, 0.5, 0.2154], ["Ga", 0.1667, 0.8333, 0.2154], ["Ga", 0.0, 0.0, 0.2154], ["Ga", 0.1667, 0.3333, 0.2154], ["Ga", 0.3333, 0.6667, 0.2154], ["Ga", 0.3333, 0.1667, 0.2154], ["Ga", 0.5, 0.5, 0.2154], ["Ga", 0.6667, 0.8333, 0.2154], ["Ga", 0.5, 0.0, 0.2154], ["Ga", 0.6667, 0.3333, 0.2154], ["Ga", 0.8333, 0.6667, 0.2154], ["Ga", 0.8333, 0.1667, 0.2154], ["N", 0.1667, 0.6667, 0.2286], ["N", 0.3333, 1.0, 0.2286], ["N", 0.1667, 0.1667, 0.2286], ["N", 0.3333, 0.5, 0.2286], ["N", 0.5, 0.8333, 0.2286], ["N", 0.5, 0.3333, 0.2286], ["N", 0.6667, 0.6667, 0.2286], ["N", 0.8333, 1.0, 0.2286], ["N", 0.6667, 0.1667, 0.2286], ["N", 0.8333, 0.5, 0.2286], ["N", 0.0, 0.8333, 0.2286], ["N", 1.0, 0.3333, 0.2286], ["H", 0.3333, 1.0, 0.2498], ["H", 0.1667, 0.1667, 0.2498], ["H", 0.3333, 0.5, 0.2498], ["H", 0.5, 0.8333, 0.2498], ["H", 0.6667, 0.6667, 0.2498], ["H", 0.6667, 0.1667, 0.2498], ["H", 0.8333, 0.5, 0.2498], ["H", 0.0, 0.8333, 0.2498], ["H", 1.0, 0.3333, 0.2498], ["O", 0.9088, 0.9935, 0.8142], ["Mg", 0.3658, 0.732, 0.6922], ["O", 0.5737, 0.1595, 0.7112], ["Mg", 0.7588, 0.111, 0.8947], ["O", 0.1628, 0.6305, 0.6905], ["Mg", 0.9595, 0.3227, 0.9453], ["O", 0.7732, 0.1157, 0.7134], ["P", 0.9608, 0.7547, 0.7385], ["O", 0.4573, 0.3975, 0.899], ["O", 0.5239, 0.6866, 0.9023], ["O", 0.5469, 0.8296, 0.715], ["Mg", 0.5982, 0.5958, 0.8772], ["P", 0.8549, 0.9958, 0.9508], ["O", 0.5114, 0.9759, 0.6175], ["Mg", 0.3186, 0.4542, 0.6423], ["P", 0.4352, 0.115, 0.9459], ["Mg", 0.8481, 0.9114, 0.7779], ["O", 0.7482, 0.7732, 0.8505], ["O", 0.4808, 0.0214, 0.9627], ["Mg", 0.3565, 0.2314, 0.8381], ["O", 0.3584, 0.9159, 0.697], ["O", 0.8538, 0.3795, 0.9725], ["P", 0.1061, 0.2476, 0.75], ["O", 0.8262, 0.3575, 0.6991], ["Mg", 0.5693, 0.1543, 0.6416], ["P", 0.7246, 0.2041, 0.6976], ["O", 0.346, 0.3399, 0.6718], ["Mg", 0.6132, 0.9723, 0.8427], ["Mg", 0.7849, 0.1278, 0.7536], ["O", 0.1138, 0.5481, 0.8568], ["O", 0.2108, 0.1774, 0.9071], ["O", 0.2882, 0.522, 0.8098], ["Mg", 0.6815, 0.9501, 0.6857], ["O", 0.2837, 0.0257, 0.8357], ["O", 0.8948, 0.476, 0.8029], ["P", 0.5787, 0.7941, 0.7442], ["O", 0.9768, 0.6027, 0.9099], ["O", 0.9947, 0.4616, 0.6188], ["O", 0.5872, 0.8144, 0.8172], ["O", 0.1445, 0.3853, 0.9632], ["Mg", 0.3214, 0.8235, 0.9419], ["O", 0.2655, 0.9546, 0.7857], ["Mg", 0.0395, 0.4357, 0.6968], ["O", 0.9411, 0.7025, 0.8665], ["O", 0.964, 0.1487, 0.762], ["O", 0.6485, 0.7035, 0.7391], ["O", 0.3793, 0.7075, 0.6181], ["P", 0.3165, 0.4215, 0.7916], ["Mg", 0.1958, 0.9941, 0.7524], ["Mg", 0.6361, 0.4894, 0.6374], ["O", 0.9739, 0.8887, 0.7527], ["O", 0.355, 0.6887, 0.9611], ["P", 0.2355, 0.9045, 0.8154], ["O", 0.4042, 0.58, 0.6769], ["Mg", 0.2723, 0.733, 0.8634], ["O", 0.1344, 0.9386, 0.6623], ["P", 0.6463, 0.7161, 0.8257], ["O", 0.4784, 0.8169, 0.8647], ["Mg", 0.9738, 0.5822, 0.8359], ["O", 0.0767, 0.7961, 0.8202], ["O", 0.3129, 0.8197, 0.8226], ["O", 0.6921, 0.242, 0.8179], ["P", 0.1489, 0.9649, 0.6319], ["O", 0.8046, 0.048, 0.8566], ["O", 0.8554, 0.1274, 0.963], ["O", 0.0121, 0.9683, 0.6204], ["O", 0.5911, 0.9426, 0.9091], ["P", 0.5093, 0.8402, 0.6294], ["O", 0.8502, 0.6253, 0.7526], ["O", 0.6351, 0.1421, 0.8644], ["O", 0.2852, 0.2915, 0.8073], ["O", 0.7919, 0.6627, 0.6207], ["Mg", 0.3961, 0.7229, 0.7998], ["O", 0.3217, 0.1322, 0.963], ["O", 0.5603, 0.258, 0.9406], ["O", 0.7264, 0.8643, 0.9618], ["Mg", 0.0213, 0.0306, 0.8969], ["O", 0.452, 0.494, 0.7767], ["P", 0.0074, 0.3378, 0.6304], ["O", 0.1638, 0.8249, 0.9615], ["P", 0.4528, 0.4776, 0.6871], ["O", 0.0232, 0.0356, 0.8579], ["Mg", 0.3301, 0.5179, 0.9434], ["O", 0.5079, 0.849, 0.6601], ["Mg", 0.2776, 0.2515, 0.7108], ["Mg", 0.7358, 0.7086, 0.7007], ["Mg", 0.9478, 0.8462, 0.8398], ["Mg", 0.9669, 0.4494, 0.8865], ["O", 0.4372, 0.4431, 0.7175], ["Mg", 0.8234, 0.8325, 0.6396], ["P", 0.9159, 0.6886, 0.8985], ["O", 0.7729, 0.8541, 0.6749], ["O", 0.6393, 0.3245, 0.6209], ["P", 0.4181, 0.0731, 0.6972], ["O", 0.9052, 0.2863, 0.9077], ["O", 0.2736, 0.1028, 0.6201], ["O", 0.5523, 0.3093, 0.8495], ["O", 0.9965, 0.8439, 0.9099], ["O", 0.2481, 0.4243, 0.9078], ["O", 0.3341, 0.7543, 0.9047], ["O", 0.4469, 0.7333, 0.7612], ["Mg", 0.1767, 0.4144, 0.8434], ["O", 0.6458, 0.8456, 0.6182], ["O", 0.1887, 0.378, 0.7695], ["P", 0.2952, 0.3285, 0.8953], ["O", 0.8666, 0.0119, 0.9196], ["O", 0.3257, 0.1027, 0.7164], ["O", 0.6927, 0.1376, 0.6684], ["O", 0.992, 0.9974, 0.9615], ["O", 0.0143, 0.2403, 0.8338], ["O", 0.695, 0.9277, 0.759], ["O", 0.606, 0.5332, 0.677], ["P", 0.7574, 0.3587, 0.7922], ["Mg", 0.1499, 0.9631, 0.9398], ["O", 0.2734, 0.322, 0.8633], ["O", 0.4902, 0.4929, 0.9587], ["P", 0.9392, 0.087, 0.84], ["O", 0.9259, 0.7468, 0.7068], ["O", 0.6491, 0.3991, 0.786], ["O", 0.8098, 0.4032, 0.8588], ["O", 0.1169, 0.7948, 0.7368], ["O", 0.3473, 0.018, 0.9226], ["O", 0.7721, 0.2733, 0.7694], ["O", 0.1529, 0.8409, 0.6175], ["O", 0.1923, 0.1744, 0.7474], ["O", 0.8867, 0.1982, 0.6188], ["O", 0.1056, 0.3066, 0.721], ["P", 0.4898, 0.8018, 0.8968], ["Mg", 0.5848, 0.4453, 0.9302], ["P", 0.6704, 0.2786, 0.8493], ["O", 0.027, 0.3407, 0.6609], ["Mg", 0.6547, 0.5623, 0.7694], ["O", 0.7541, 0.6127, 0.9043], ["O", 0.1503, 0.3554, 0.6177], ["O", 0.533, 0.5752, 0.8365], ["Mg", 0.1305, 0.7875, 0.6941], ["O", 0.7292, 0.7155, 0.7995], ["O", 0.4732, 0.4833, 0.6192], ["O", 0.4367, 0.1357, 0.6688]]}, "structure_after_r2scan": {"lattice_angstrom": [[9.567, 5.524, 0.0], [-9.567, 5.524, 0.0], [0.0, 0.0, 48.238]], "sites_fractional": [["Ga", 0.9954, 0.4955, 0.5817], ["Ga", 0.1637, 0.8323, 0.5802], ["Ga", 0.9981, 0.9965, 0.5798], ["Ga", 0.1637, 0.3337, 0.5789], ["Ga", 0.3334, 0.6679, 0.5803], ["Ga", 0.329, 0.1638, 0.5824], ["Ga", 0.4952, 0.4973, 0.5828], ["Ga", 0.6622, 0.8299, 0.5803], ["Ga", 0.4987, 0.997, 0.5793], ["Ga", 0.6616, 0.3318, 0.5845], ["Ga", 0.8297, 0.6665, 0.5852], ["Ga", 0.8357, 0.1677, 0.581], ["N", 0.1635, 0.6643, 0.5692], ["N", 0.333, 0.9999, 0.5681], ["N", 0.1646, 0.1662, 0.5681], ["N", 0.3309, 0.5007, 0.568], ["N", 0.4983, 0.8324, 0.5663], ["N", 0.4948, 0.3289, 0.5689], ["N", 0.6635, 0.6643, 0.5689], ["N", 0.8313, 0.9982, 0.5688], ["N", 0.6671, 0.1668, 0.5694], ["N", 0.8297, 0.4989, 0.5701], ["N", 0.995, 0.8282, 0.5677], ["N", 0.9979, 0.333, 0.5665], ["Ga", 0.1659, 0.666, 0.528], ["Ga", 0.3334, 0.0006, 0.5276], ["Ga", 0.1671, 0.1667, 0.5276], ["Ga", 0.3341, 0.5005, 0.5276], ["Ga", 0.5, 0.8332, 0.5267], ["Ga", 0.4995, 0.3327, 0.5286], ["Ga", 0.6668, 0.6658, 0.5285], ["Ga", 0.833, 0.9998, 0.5278], ["Ga", 0.6672, 0.168, 0.5283], ["Ga", 0.8323, 0.5002, 0.5291], ["Ga", 0.9981, 0.8312, 0.5278], ["Ga", 0.9997, 0.3337, 0.5269], ["N", 0.0, 0.5, 0.5145], ["N", 0.1667, 0.8333, 0.5145], ["N", 0.0, 0.0, 0.5145], ["N", 0.1667, 0.3333, 0.5145], ["N", 0.3333, 0.6667, 0.5145], ["N", 0.3333, 0.1667, 0.5145], ["N", 0.5, 0.5, 0.5145], ["N", 0.6667, 0.8333, 0.5145], ["N", 0.5, 0.0, 0.5145], ["N", 0.6667, 0.3333, 0.5145], ["N", 0.8333, 0.6667, 0.5145], ["N", 0.8333, 0.1667, 0.5145], ["Ga", 0.0, 0.5, 0.474], ["Ga", 0.1667, 0.8333, 0.474], ["Ga", 0.0, 0.0, 0.474], ["Ga", 0.1667, 0.3333, 0.474], ["Ga", 0.3333, 0.6667, 0.474], ["Ga", 0.3333, 0.1667, 0.474], ["Ga", 0.5, 0.5, 0.474], ["Ga", 0.6667, 0.8333, 0.474], ["Ga", 0.5, 0.0, 0.474], ["Ga", 0.6667, 0.3333, 0.474], ["Ga", 0.8333, 0.6667, 0.474], ["Ga", 0.8333, 0.1667, 0.474], ["N", 0.1667, 0.6667, 0.4607], ["N", 0.3333, 1.0, 0.4607], ["N", 0.1667, 0.1667, 0.4607], ["N", 0.3333, 0.5, 0.4607], ["N", 0.5, 0.8333, 0.4607], ["N", 0.5, 0.3333, 0.4607], ["N", 0.6667, 0.6667, 0.4607], ["N", 0.8333, 1.0, 0.4607], ["N", 0.6667, 0.1667, 0.4607], ["N", 0.8333, 0.5, 0.4607], ["N", 0.0, 0.8333, 0.4607], ["N", 1.0, 0.3333, 0.4607], ["Ga", 0.1667, 0.6667, 0.4201], ["Ga", 0.3333, 1.0, 0.4201], ["Ga", 0.1667, 0.1667, 0.4201], ["Ga", 0.3333, 0.5, 0.4201], ["Ga", 0.5, 0.8333, 0.4201], ["Ga", 0.5, 0.3333, 0.4201], ["Ga", 0.6667, 0.6667, 0.4201], ["Ga", 0.8333, 1.0, 0.4201], ["Ga", 0.6667, 0.1667, 0.4201], ["Ga", 0.8333, 0.5, 0.4201], ["Ga", 0.0, 0.8333, 0.4201], ["Ga", 1.0, 0.3333, 0.4201], ["N", 0.0, 0.5, 0.4069], ["N", 0.1667, 0.8333, 0.4069], ["N", 0.0, 0.0, 0.4069], ["N", 0.1667, 0.3333, 0.4069], ["N", 0.3333, 0.6667, 0.4069], ["N", 0.3333, 0.1667, 0.4069], ["N", 0.5, 0.5, 0.4069], ["N", 0.6667, 0.8333, 0.4069], ["N", 0.5, 0.0, 0.4069], ["N", 0.6667, 0.3333, 0.4069], ["N", 0.8333, 0.6667, 0.4069], ["N", 0.8333, 0.1667, 0.4069], ["Ga", 0.0, 0.5, 0.3663], ["Ga", 0.1667, 0.8333, 0.3663], ["Ga", 0.0, 0.0, 0.3663], ["Ga", 0.1667, 0.3333, 0.3663], ["Ga", 0.3333, 0.6667, 0.3663], ["Ga", 0.3333, 0.1667, 0.3663], ["Ga", 0.5, 0.5, 0.3663], ["Ga", 0.6667, 0.8333, 0.3663], ["Ga", 0.5, 0.0, 0.3663], ["Ga", 0.6667, 0.3333, 0.3663], ["Ga", 0.8333, 0.6667, 0.3663], ["Ga", 0.8333, 0.1667, 0.3663], ["N", 0.1667, 0.6667, 0.353], ["N", 0.3333, 1.0, 0.353], ["N", 0.1667, 0.1667, 0.353], ["N", 0.3333, 0.5, 0.353], ["N", 0.5, 0.8333, 0.353], ["N", 0.5, 0.3333, 0.353], ["N", 0.6667, 0.6667, 0.353], ["N", 0.8333, 1.0, 0.353], ["N", 0.6667, 0.1667, 0.353], ["N", 0.8333, 0.5, 0.353], ["N", 0.0, 0.8333, 0.353], ["N", 1.0, 0.3333, 0.353], ["H", 0.3333, 1.0, 0.3319], ["H", 0.1667, 0.1667, 0.3319], ["H", 0.3333, 0.5, 0.3319], ["H", 0.5, 0.8333, 0.3319], ["H", 0.6667, 0.6667, 0.3319], ["H", 0.6667, 0.1667, 0.3319], ["H", 0.8333, 0.5, 0.3319], ["H", 0.0, 0.8333, 0.3319], ["H", 1.0, 0.3333, 0.3319], ["Ga", 0.9922, 0.4883, 0.9994], ["Ga", 0.1676, 0.8308, 0.9979], ["Ga", 0.0045, 0.0054, 0.0014], ["Ga", 0.1669, 0.3447, 0.9984], ["Ga", 0.334, 0.6665, 0.9977], ["Ga", 0.3386, 0.1688, 0.0014], ["Ga", 0.4989, 0.4971, 0.9967], ["Ga", 0.6693, 0.8374, 0.0003], ["Ga", 0.499, 0.003, 0.0018], ["Ga", 0.6943, 0.3394, 0.9969], ["Ga", 0.8349, 0.6721, 0.0073], ["Ga", 0.8377, 0.1681, 0.0014], ["N", 0.1621, 0.6608, 0.0117], ["N", 0.3307, 0.9979, 0.0144], ["N", 0.1717, 0.1744, 0.012], ["N", 0.3389, 0.5032, 0.013], ["N", 0.503, 0.837, 0.0128], ["N", 0.5139, 0.3356, 0.0108], ["N", 0.6645, 0.6677, 0.0124], ["N", 0.8367, 0.0002, 0.0147], ["N", 0.6699, 0.1667, 0.0131], ["N", 0.8367, 0.509, 0.0153], ["N", 0.0044, 0.8385, 0.0132], ["N", 0.9996, 0.3301, 0.0154], ["Ga", 0.1659, 0.6653, 0.0525], ["Ga", 0.3326, 0.9994, 0.0541], ["Ga", 0.1678, 0.1694, 0.0532], ["Ga", 0.3338, 0.5005, 0.0529], ["Ga", 0.4996, 0.8332, 0.0533], ["Ga", 0.5035, 0.3349, 0.0522], ["Ga", 0.6636, 0.666, 0.0539], ["Ga", 0.8336, 0.0003, 0.0543], ["Ga", 0.6672, 0.1672, 0.0537], ["Ga", 0.8336, 0.4991, 0.0549], ["Ga", 0.0029, 0.8356, 0.0543], ["Ga", 0.0006, 0.3331, 0.0545], ["N", 0.0, 0.5, 0.0671], ["N", 0.1667, 0.8333, 0.0671], ["N", 0.0, 0.0, 0.0671], ["N", 0.1667, 0.3333, 0.0671], ["N", 0.3333, 0.6667, 0.0671], ["N", 0.3333, 0.1667, 0.0671], ["N", 0.5, 0.5, 0.0671], ["N", 0.6667, 0.8333, 0.0671], ["N", 0.5, 0.0, 0.0671], ["N", 0.6667, 0.3333, 0.0671], ["N", 0.8333, 0.6667, 0.0671], ["N", 0.8333, 0.1667, 0.0671], ["Ga", 0.0, 0.5, 0.1077], ["Ga", 0.1667, 0.8333, 0.1077], ["Ga", 0.0, 0.0, 0.1077], ["Ga", 0.1667, 0.3333, 0.1077], ["Ga", 0.3333, 0.6667, 0.1077], ["Ga", 0.3333, 0.1667, 0.1077], ["Ga", 0.5, 0.5, 0.1077], ["Ga", 0.6667, 0.8333, 0.1077], ["Ga", 0.5, 0.0, 0.1077], ["Ga", 0.6667, 0.3333, 0.1077], ["Ga", 0.8333, 0.6667, 0.1077], ["Ga", 0.8333, 0.1667, 0.1077], ["N", 0.1667, 0.6667, 0.121], ["N", 0.3333, 1.0, 0.121], ["N", 0.1667, 0.1667, 0.121], ["N", 0.3333, 0.5, 0.121], ["N", 0.5, 0.8333, 0.121], ["N", 0.5, 0.3333, 0.121], ["N", 0.6667, 0.6667, 0.121], ["N", 0.8333, 1.0, 0.121], ["N", 0.6667, 0.1667, 0.121], ["N", 0.8333, 0.5, 0.121], ["N", 0.0, 0.8333, 0.121], ["N", 1.0, 0.3333, 0.121], ["Ga", 0.1667, 0.6667, 0.1615], ["Ga", 0.3333, 1.0, 0.1615], ["Ga", 0.1667, 0.1667, 0.1615], ["Ga", 0.3333, 0.5, 0.1615], ["Ga", 0.5, 0.8333, 0.1615], ["Ga", 0.5, 0.3333, 0.1615], ["Ga", 0.6667, 0.6667, 0.1615], ["Ga", 0.8333, 1.0, 0.1615], ["Ga", 0.6667, 0.1667, 0.1615], ["Ga", 0.8333, 0.5, 0.1615], ["Ga", 0.0, 0.8333, 0.1615], ["Ga", 1.0, 0.3333, 0.1615], ["N", 0.0, 0.5, 0.1748], ["N", 0.1667, 0.8333, 0.1748], ["N", 0.0, 0.0, 0.1748], ["N", 0.1667, 0.3333, 0.1748], ["N", 0.3333, 0.6667, 0.1748], ["N", 0.3333, 0.1667, 0.1748], ["N", 0.5, 0.5, 0.1748], ["N", 0.6667, 0.8333, 0.1748], ["N", 0.5, 0.0, 0.1748], ["N", 0.6667, 0.3333, 0.1748], ["N", 0.8333, 0.6667, 0.1748], ["N", 0.8333, 0.1667, 0.1748], ["Ga", 0.0, 0.5, 0.2154], ["Ga", 0.1667, 0.8333, 0.2154], ["Ga", 0.0, 0.0, 0.2154], ["Ga", 0.1667, 0.3333, 0.2154], ["Ga", 0.3333, 0.6667, 0.2154], ["Ga", 0.3333, 0.1667, 0.2154], ["Ga", 0.5, 0.5, 0.2154], ["Ga", 0.6667, 0.8333, 0.2154], ["Ga", 0.5, 0.0, 0.2154], ["Ga", 0.6667, 0.3333, 0.2154], ["Ga", 0.8333, 0.6667, 0.2154], ["Ga", 0.8333, 0.1667, 0.2154], ["N", 0.1667, 0.6667, 0.2286], ["N", 0.3333, 1.0, 0.2286], ["N", 0.1667, 0.1667, 0.2286], ["N", 0.3333, 0.5, 0.2286], ["N", 0.5, 0.8333, 0.2286], ["N", 0.5, 0.3333, 0.2286], ["N", 0.6667, 0.6667, 0.2286], ["N", 0.8333, 1.0, 0.2286], ["N", 0.6667, 0.1667, 0.2286], ["N", 0.8333, 0.5, 0.2286], ["N", 0.0, 0.8333, 0.2286], ["N", 1.0, 0.3333, 0.2286], ["H", 0.3333, 1.0, 0.2498], ["H", 0.1667, 0.1667, 0.2498], ["H", 0.3333, 0.5, 0.2498], ["H", 0.5, 0.8333, 0.2498], ["H", 0.6667, 0.6667, 0.2498], ["H", 0.6667, 0.1667, 0.2498], ["H", 0.8333, 0.5, 0.2498], ["H", 0.0, 0.8333, 0.2498], ["H", 1.0, 0.3333, 0.2498], ["O", 0.8817, 0.9764, 0.8149], ["Mg", 0.3596, 0.7032, 0.6926], ["O", 0.5583, 0.1285, 0.7114], ["Mg", 0.7386, 0.095, 0.8961], ["O", 0.1587, 0.5941, 0.6961], ["Mg", 0.9586, 0.3233, 0.9446], ["O", 0.7558, 0.0824, 0.7126], ["P", 0.9472, 0.7301, 0.7441], ["O", 0.4339, 0.3746, 0.902], ["O", 0.4874, 0.6618, 0.9042], ["O", 0.5378, 0.7987, 0.7149], ["Mg", 0.5768, 0.584, 0.8787], ["P", 0.8499, 0.9943, 0.9511], ["O", 0.501, 0.9717, 0.6187], ["Mg", 0.3155, 0.4291, 0.6427], ["P", 0.4429, 0.1228, 0.9469], ["Mg", 0.8281, 0.8899, 0.779], ["O", 0.7225, 0.7599, 0.8528], ["O", 0.4836, 0.0256, 0.9636], ["Mg", 0.3247, 0.2007, 0.8406], ["O", 0.3381, 0.8812, 0.7009], ["O", 0.8542, 0.3779, 0.9727], ["P", 0.0911, 0.225, 0.7507], ["O", 0.8153, 0.3281, 0.7026], ["Mg", 0.558, 0.148, 0.6427], ["P", 0.7113, 0.177, 0.6978], ["O", 0.343, 0.3161, 0.6723], ["Mg", 0.5929, 0.9592, 0.8434], ["Mg", 0.7671, 0.1032, 0.7532], ["O", 0.0901, 0.5305, 0.8581], ["O", 0.1877, 0.1507, 0.9097], ["O", 0.2651, 0.4994, 0.811], ["Mg", 0.6747, 0.9187, 0.6854], ["O", 0.2519, 0.9927, 0.8407], ["O", 0.8705, 0.4396, 0.8043], ["P", 0.5635, 0.7678, 0.745], ["O", 0.9518, 0.5862, 0.9111], ["O", 0.9981, 0.4593, 0.6196], ["O", 0.5627, 0.7957, 0.8181], ["O", 0.1427, 0.3996, 0.9645], ["Mg", 0.3256, 0.8329, 0.9418], ["O", 0.2529, 0.953, 0.7895], ["Mg", 0.0291, 0.4001, 0.6992], ["O", 0.9169, 0.6837, 0.8671], ["O", 0.9477, 0.1266, 0.7621], ["O", 0.6354, 0.6777, 0.7419], ["O", 0.3686, 0.7045, 0.6184], ["P", 0.2948, 0.398, 0.7934], ["Mg", 0.1831, 0.9781, 0.7552], ["Mg", 0.6425, 0.4948, 0.6381], ["O", 0.9597, 0.8688, 0.7552], ["O", 0.3566, 0.6956, 0.9611], ["P", 0.211, 0.884, 0.8176], ["O", 0.4006, 0.5568, 0.6765], ["Mg", 0.2485, 0.7173, 0.8639], ["O", 0.1077, 0.948, 0.6604], ["P", 0.6224, 0.6997, 0.8277], ["O", 0.4584, 0.8009, 0.8658], ["Mg", 0.9495, 0.5593, 0.8358], ["O", 0.0508, 0.775, 0.82], ["O", 0.2867, 0.7961, 0.8233], ["O", 0.6639, 0.2109, 0.8206], ["P", 0.1509, 0.9799, 0.6306], ["O", 0.7841, 0.0342, 0.8577], ["O", 0.8547, 0.1282, 0.9632], ["O", 0.0157, 0.9789, 0.6179], ["O", 0.5694, 0.9217, 0.9111], ["P", 0.5005, 0.8351, 0.6297], ["O", 0.8331, 0.605, 0.7583], ["O", 0.6105, 0.1227, 0.8676], ["O", 0.2609, 0.2681, 0.8095], ["O", 0.8083, 0.6661, 0.6227], ["Mg", 0.372, 0.7007, 0.7998], ["O", 0.3271, 0.1397, 0.9631], ["O", 0.5707, 0.2673, 0.9442], ["O", 0.7223, 0.8642, 0.9627], ["Mg", 0.998, 0.0098, 0.8966], ["O", 0.4326, 0.4709, 0.7793], ["P", 0.006, 0.3319, 0.6306], ["O", 0.1692, 0.8403, 0.9608], ["P", 0.4472, 0.4546, 0.6878], ["O", 0.0011, 0.018, 0.8577], ["Mg", 0.3319, 0.5263, 0.9419], ["O", 0.499, 0.8357, 0.6608], ["Mg", 0.2679, 0.2276, 0.7116], ["Mg", 0.7302, 0.6822, 0.7041], ["Mg", 0.9205, 0.8252, 0.84], ["Mg", 0.9385, 0.4332, 0.887], ["O", 0.4262, 0.4207, 0.7182], ["Mg", 0.8868, 0.833, 0.6482], ["P", 0.8957, 0.6752, 0.8991], ["O", 0.7744, 0.8268, 0.6775], ["O", 0.6353, 0.3213, 0.6218], ["P", 0.4001, 0.0391, 0.6987], ["O", 0.885, 0.2727, 0.9084], ["O", 0.2795, 0.118, 0.6205], ["O", 0.5217, 0.2824, 0.8509], ["O", 0.9789, 0.8301, 0.9101], ["O", 0.2226, 0.3965, 0.9112], ["O", 0.3105, 0.7437, 0.9054], ["O", 0.4294, 0.7095, 0.7613], ["Mg", 0.1545, 0.3964, 0.8451], ["O", 0.6352, 0.8431, 0.6184], ["O", 0.1714, 0.3547, 0.7703], ["P", 0.2727, 0.3049, 0.898], ["O", 0.8522, 0.0037, 0.9199], ["O", 0.3116, 0.0752, 0.7177], ["O", 0.6849, 0.1264, 0.6678], ["O", 0.9877, 0.9971, 0.9614], ["O", 0.9935, 0.2244, 0.8345], ["O", 0.6767, 0.9037, 0.7596], ["O", 0.6022, 0.5106, 0.6789], ["P", 0.7304, 0.3241, 0.7942], ["Mg", 0.159, 0.9813, 0.9375], ["O", 0.2475, 0.2973, 0.8662], ["O", 0.4866, 0.4954, 0.9594], ["P", 0.9166, 0.0711, 0.8405], ["O", 0.9222, 0.7155, 0.7117], ["O", 0.6253, 0.3693, 0.7883], ["O", 0.7801, 0.384, 0.8601], ["O", 0.1023, 0.7653, 0.7454], ["O", 0.3621, 0.0324, 0.9225], ["O", 0.7386, 0.2331, 0.7719], ["O", 0.1617, 0.8566, 0.618], ["O", 0.1793, 0.1539, 0.7483], ["O", 0.8834, 0.1956, 0.6186], ["O", 0.0923, 0.2824, 0.7215], ["P", 0.4649, 0.7849, 0.8977], ["Mg", 0.5771, 0.4428, 0.9308], ["P", 0.642, 0.2552, 0.8514], ["O", 0.023, 0.3288, 0.6611], ["Mg", 0.6346, 0.5374, 0.7734], ["O", 0.7338, 0.6034, 0.9056], ["O", 0.1483, 0.3473, 0.6179], ["O", 0.5093, 0.5591, 0.8387], ["Mg", 0.1249, 0.7388, 0.7056], ["O", 0.7098, 0.6965, 0.8025], ["O", 0.4762, 0.4808, 0.6197], ["O", 0.412, 0.0907, 0.6695]]}, "definitions": "The barrier for holes is the channel's valence edge less the insulator's, and that for electrons is the insulator's conduction edge less the channel's. By our own rule, the glass's valence edge passes over one filled level for every 20 anions, which in oxides usually puts it 0.2 to 0.7 eV under the highest, and with nitrogen can put it further. Its conduction edge passes over up to as many empty levels that are spread over fewer than ten atoms.", "run_times": ["r²SCAN and HSE06 on the channel's crystal (4 atoms): 11 s on 16 vCPUs (Intel Xeon).", "melt, quench and vibrations of the glass with PET-MAD, 6 runs (117 atoms): 2,552 to 2,746 s each on 4 vCPUs (AMD EPYC).", "r²SCAN relaxation of the glass in the DFT code, 6 runs (117 atoms): 123 to 1,277 s each on 16 vCPUs (AMD EPYC, Intel Xeon).", "levels of the glass in the DFT code, once with HSE06 and twice with dielectric-dependent PBE0, 6 runs (117 atoms): 252 to 378 s each on 16 vCPUs (AMD EPYC, Intel Xeon).", "melt and quench of the insulator on the channel with PET-MAD, 10 runs (307 atoms): 865 to 2,162 s each on 16 vCPUs (AMD EPYC, Intel Xeon).", "r²SCAN relaxation of the stack in the DFT code, 10 runs (397 atoms): 474 to 1,137 s each on 16 vCPUs (Intel Xeon)."]}